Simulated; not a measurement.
{"formula": "CuScSnSe2S", "space_group": "Cmcm", "property": "Mössbauer parameters", "of": {"nucleus": "119Sn"}, "method": {"name": "r²SCAN", "program": "dft", "known_error": "In our tests its isomer shifts missed 27 measured ones by 0.12 mm/s on average, and its splittings were typically a quarter off, and too large for tin(II)."}, "notes": ["The parameters are for atoms at rest. Velocities are for the γ ray of 23.87 keV. The splitting has the sign of eQVzz, for the excited level's tabulated quadrupole moment Q of −132 mb (Stone, IAEA, INDC(NDS)-0833, 2021).", "The isomer shift is against CaSnO₃ or SnO₂, from the density at the nucleus by a straight line that is fitted to the measured shifts of 27 sites. How well it ranks similar crystals hasn't been tested.", "Spin–orbit coupling is left out, which can move the gradients at and beside Sn. In our tests it moved some heavy elements' by next to nothing, and Bi's in Bi₂Se₃ by over half.", "The remaining notes are on the crystal's structure and ground state.", "r²SCAN puts Cu's and Ag's filled d levels too high, so such a compound's gap is typically 0.6 to 1.1 eV too narrow, and can close."], "values": {"sites": {"Sn": {"isomer_shift_mm_per_s": 3.97, "quadrupole_splitting_mm_per_s": 0.26, "Vzz_1e21_V_per_m2": -2.98, "asymmetry": 0.52, "Vzz_axis": "along a"}}}, "structure": {"cell": {"a": 3.887, "b": 13.186, "c": 9.775}, "sites": [["Cu", "4c", 0, 0.4755, 0.25], ["Sc", "4a", 0, 0, 0], ["Sn", "4c", 0, 0.7403, 0.25], ["Se", "8f", 0, 0.3604, 0.0574], ["S", "4c", 0, 0.0724, 0.25]], "relaxed_in": "r²SCAN", "starting_structure": "a calculated one from the Open Quantum Materials Database"}, "ground_state": {"method": "r²SCAN", "program": "dft", "energy_above_hull_meV_per_atom": 61, "magnetic_order": "none"}, "notes_on_the_results": {"notes": ["By Löwdin's projections, Sn's valence shell holds 1.93 s and 1.53 p electrons, of which the p orbital along the axis of Vzz holds 0.52 electrons, and the two across it 0.50 each on average. These counts move charge from anions to cations, so they compare only between sites with like neighbours, and to about 0.03 electron. In our tests an imbalance of under 0.2 electron followed the gradient poorly. In a few test crystals an s electron was worth about +3.6 mm/s of shift, and a p electron −0.4."]}, "run_times": {"this_property": ["r²SCAN single point with electric field gradients (12 atoms, 160 k-points): 26 s on 4 vCPUs (AMD EPYC).", "r²SCAN single point (12 atoms, 160 k-points): 29 s on 4 vCPUs (AMD EPYC).", "Together these used 3.7 vCPU-minutes."]}}